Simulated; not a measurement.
{"formula": "Ca6Se5", "space_group": "C2/m", "property": "band gap", "method": {"name": "HSE06, without phonons or spin–orbit coupling, but for the values that name the coupling", "program": "dft"}, "notes": ["HSE06's band edges were sought on its k-mesh, at points where the ground state's bands lie at or near their edges, and where its own levels pointed to a narrower gap. So a place that symmetry doesn't fix is usually taken from those bands, and is only rough.", "Coordinates of k are in the reciprocal axes of the conventional cell."], "structure": {"cell": {"a": 7.194, "b": 12.459, "c": 7.195, "beta": 109.5}, "sites": [["Ca", "4i", 0.2534, 0, 0.7481], ["Ca", "8j", 0.2471, 0.3355, 0.7477], ["Se", "2a", 0, 0, 0], ["Se", "4g", 0, 0.3324, 0], ["Se", "4h", 0, 0.1666, 0.5]], "relaxed_in": "r²SCAN+rVV10", "starting_structure": "a calculated one from the Alexandria database"}, "values": {"band_gap_eV": 0.89, "gap_type": "indirect", "valence_top_at": "near k = (0.32, 0.23, 0.29)", "conduction_bottom_at": "zone-boundary point k = (0, 1, 0)", "least_direct_gap_eV": 0.99, "least_direct_gap_at": "zone-boundary point k = (0, 1, 0)", "band_gap_with_spin_orbit_eV": 0.89}, "ground_state": {"method": "r²SCAN+rVV10", "program": "dft", "energy_above_hull_meV_per_atom": 50, "band_gap_eV": 0.52, "magnetic_order": "none"}, "notes_on_the_results": {"notes": ["Spin–orbit coupling doesn't change the gap in r²SCAN on this structure, and so is taken not to change HSE06's."], "on_the_method": {"known_error": "In our tests on 27 semiconductors to which it gave under 1 eV, HSE06 missed the measured gap by 0.2 eV on average."}}, "run_times": {"this_property": ["HSE06 single point with band energies (11 atoms, 63 k-points, bands at 6 k-points): 98 s on 16 vCPUs (AMD EPYC).", "r²SCAN single point, 2 runs (11 atoms): 9 s (32 k-points) and 20 s (135 k-points) on 4 vCPUs (AMD EPYC).", "r²SCAN single point with band energies, 2 runs (11 atoms, 84 k-points): 14 s (bands at 38 k-points) and 22 s (bands at 152 k-points) on 16 vCPUs (AMD EPYC).", "r²SCAN single point with band energies (11 atoms, 84 k-points, bands at 17 k-points): 19 s on 4 vCPUs (AMD EPYC).", "r²SCAN+SOC single point with band energies (11 atoms, 60 k-points, with a search for the band edges over many further k-points): 28 s on 16 vCPUs (AMD EPYC).", "Together these used 46 vCPU-minutes.", "Of these, the runs added for a study of the band edges with spin–orbit coupling (methods run: r²SCAN, r²SCAN+SOC) used 20 vCPU-minutes.", "A calculation may also rest on runs that weren't added for it."]}}